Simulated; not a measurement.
{"formula": "Mg3Ir2In2", "space_group": "R-3m", "property": "orbital make-up of the electronic states", "method": {"name": "r²SCAN, with Löwdin's projections of the states", "program": "our DFT code", "known_error": "In our tests on 61 crystals, our DFT code and VASP agreed within 0.05 eV on a centre and 1 point on a share nine times in ten, but another choice of orbitals often changes a share by 10 to 60% of itself, and typically moves a centre by 0.1 eV, or by 0.3 for an early metal's d and 0.7 for a metal's p."}, "notes": ["Our DFT code projects the states on free atoms' orbitals, made orthogonal by Löwdin's method, and our own script averages over energy, so counts and shares are approximate.", "A shell's centre is the mean energy of the middle 80% of its filled states, over all its element's atoms, and its marks are the means around their 10% and 90% points. Its count includes its share of the bonds, so a formally empty shell has one too.", "Energies are from the Fermi level, and states are counted down to −12 eV, or −17 for In 5s and In 5p. A shell may have gaps between its marks, so its centre is a mean and needn't be a level. Weight in a distant band can pull a mark far out, and the centre too.", "Densities of states are of both spins, and are converged to about 5%, except beside narrow peaks and in dips. Those at the Fermi level are averaged over about 0.1 eV, so beside a steep edge they take in its tail.", "The rest of the states lies in shells that aren't named, such as most elements' outer s, or in no orbital, as between the atoms. Most metals' empty p shells aren't projected on, so their neighbours' counts and shares take in part of that weight.", "These states are calculated without spin–orbit coupling, which would split In 5p and Ir 5d."], "structure": {"cell": {"a": 4.606, "c": 21.385}, "sites": [["Mg", "3a", 0, 0, 0], ["Mg", "6c", 0, 0, 0.1359], ["Ir", "6c", 0, 0, 0.261], ["In", "6c", 0, 0, 0.3971]], "relaxed_in": "r²SCAN", "starting_structure": "a calculated one from the Alexandria database"}, "values": {"filled_shells": {"Ir 5d": {"electrons_per_atom": 8.5, "centre_eV": -2.3, "lower_mark_eV": -3.8, "upper_mark_eV": -1.2}, "In 5s": {"electrons_per_atom": 1.4, "centre_eV": -6.22, "lower_mark_eV": -8.4, "upper_mark_eV": -2.5}, "In 5p": {"electrons_per_atom": 2.6, "centre_eV": -3.31, "lower_mark_eV": -6.3, "upper_mark_eV": -0.6}}, "states_at_the_fermi_level_per_eV_per_atom": 0.42, "mean_states_per_eV_per_atom_in_ranges_from_the_fermi_level": {"−1.5 to 0 eV": 0.39, "−0.3 to 0 eV": 0.42, "0 to 0.3 eV": 0.39, "0 to 1.5 eV": 0.32}, "shares_at_the_fermi_level_percent": {"In 5p": 39, "Ir 5d": 37, "In 5s": 4, "the rest": 20}, "states_at_the_fermi_level_per_eV_per_atom_of_its_element": {"Ir 5d": 0.54, "In 5s": 0.064, "In 5p": 0.56}}, "ground_state": {"method": "r²SCAN", "program": "our DFT code", "energy_above_hull_meV_per_atom": 19, "magnetic_order": "none"}, "notes_on_the_results": {"notes": ["Within 1.5 eV of the Fermi level the density of states, per eV and atom and averaged over about 0.1 eV, is highest (0.89) at the lower end of that range. Within 1.5 eV of the Fermi level it is lowest (0.20) at +1.10 eV."]}, "run_times": {"this_property": ["Our DFT code, r²SCAN single point with density of states (7 atoms, 9×9×9 k-mesh, 17×17×17 k-mesh for the density of states): 22 s on 16 vCPUs (AMD EPYC)."]}}